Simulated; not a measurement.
{"formula": "Ba2InPaO6", "space_group": "Fm-3m", "property": "spin–orbit splittings at the band edges", "method": {"name": "r²SCAN with spin–orbit coupling", "program": "dft", "known_error": "In our tests on 11 semiconductors with no atom heavier than tellurium, r²SCAN's split-off energies were typically 5% under the measured ones (in Carrier and Wei, arXiv:cond-mat/0403409), while its gaps are usually too narrow, and its spin splittings have had only one test against measurement (Sakano et al., arXiv:1205.3005)."}, "notes": ["The bands, and so the gap, were made self-consistent with spin–orbit coupling, with no atom moved.", "The crystal has an inversion, which with time reversal keeps every level twofold, so no band's spins are split.", "The remaining notes are on the crystal's structure and ground state.", "Few compounds of Pa have been made, so a missing competing phase is likelier than usual.", "Where empty 5f levels set the gap, that in r²SCAN can be far narrower than a hybrid functional's, and we haven't tested it against measurement.", "With spin–orbit coupling a gap in r²SCAN is usually too narrow, so it needn't be nearer the real one than the gap without."], "caution": "Some of these results are doubtful; see the notes after them.", "values": {"r²SCAN_gap_without_the_coupling_eV": 3.67, "r²SCAN_gap_with_the_coupling_eV": 3.33, "valence_top_at": "L", "conduction_bottom_at": "X", "valence_spin_splitting_meV": 0, "valence_spin_splitting_coefficient_α_eV_Å": 0, "conduction_spin_splitting_meV": 0, "conduction_spin_splitting_coefficient_α_eV_Å": 0}, "structure": {"cell": {"a": 8.638}, "sites": [["Ba", "8c", 0.25, 0.25, 0.25], ["In", "4a", 0, 0, 0], ["Pa", "4b", 0.5, 0.5, 0.5], ["O", "24e", 0.2499, 0, 0]], "relaxed_in": "r²SCAN", "starting_structure": "a calculated one from the Alexandria database"}, "ground_state": {"method": "r²SCAN", "program": "dft", "energy_above_hull_meV_per_atom": 0, "magnetic_order": "none"}, "notes_on_the_results": {"notes": ["Without the coupling, the conduction edge at X has three levels within 728 meV. With it, the second pair of levels there lies 710 meV higher than the first, and the third 968 meV higher. The closest fit to one threefold level has a split-off energy of 480 meV. That doesn't count as a value, since they may be unrelated f levels of Pa.", "Without the coupling, the valence edge isn't a threefold level that lies clear of the other bands, so it gets no split-off energy."]}, "run_times": {"this_property": ["r²SCAN+SOC single point with band energies (10 atoms, 4×4×4 k-mesh, with a search for the band edges over many further k-points): 8 s on 16 vCPUs (AMD EPYC)."]}}